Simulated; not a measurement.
{"formula": "La2RhZn16", "space_group": "R3m", "property": "relaxed structure and formation energy", "method": {"name": "r²SCAN", "program": "dft", "known_error": "On alloys and other crystals with few anions or none in our tests, it missed measured formation enthalpies by 0.05 eV per atom and volumes by 1.5% on average. Its competing phases and elements may have used any of our builds. Put on one zero, their energies agreed within 0.13 meV per atom in nine of ten, but about one magnetic run in fifty ended in another state."}, "notes": ["A learned potential took the relaxation's first steps, and DFT finished it. No distortion of lower symmetry was looked for, except any that an order of spins or orbitals brings, so the crystal may be unstable against one.", "The hull is built from a list of measured and predicted phases of these elements, in the same method. Most of those were relaxed by a learned potential and then loosely by DFT, which in a few left the potential's cell as it was.", "In our tests the cohesive energies of 22 transition metals missed by 0.4 eV per atom on average, and a compound carries its elements' errors in proportion.", "The states at the Fermi level are averaged over about 0.1 eV.", "A label such as La1 counts that element's sites, in the structure's order.", "The formation energy is relative to double hcp La, fcc Rh and hcp Zn.", "Our list of phases has no other structure of this formula, so none was compared."], "structure": {"cell": {"a": 9.012, "c": 13.147}, "sites": [["La", "3a", 0, 0, 0], ["La", "3a", 0, 0, 0.3264], ["Rh", "3a", 0, 0, 0.5589], ["Zn", "3a", 0, 0, 0.7581], ["Zn", "9b", 0.1639, 0.8361, 0.4914], ["Zn", "9b", 0.1667, 0.8333, 0.1484], ["Zn", "9b", 0.1694, 0.8306, 0.8388], ["Zn", "18c", 0, 0.2827, 0.6574]], "relaxed_in": "r²SCAN", "before_relaxation": {"source": "a calculated one from the Alexandria database", "space_group": "R3m", "cell": {"a": 9.114, "c": 13.322}, "sites": [["La", "3a", 0, 0, 0], ["La", "3a", 0, 0, 0.3272], ["Rh", "3a", 0, 0, 0.5587], ["Zn", "3a", 0, 0, 0.7586], ["Zn", "9b", 0.1632, 0.8368, 0.4914], ["Zn", "9b", 0.1661, 0.8339, 0.1466], ["Zn", "9b", 0.1699, 0.8301, 0.8405], ["Zn", "18c", 0, 0.2841, 0.6575]]}}, "values": {"formation_energy_eV_per_atom": -0.333, "energy_above_hull_meV_per_atom": 9, "cohesive_energy_eV_per_atom": 2.27, "band_gap_eV": 0.0, "states_at_fermi_level_per_eV_per_atom": 0.42, "unenhanced_sommerfeld_coefficient_mJ_per_K2_per_mol_of_atoms": 0.99, "density_g_per_cm3": 7.69, "volume_Å3_per_atom": 16.22, "magnetic_order": "none", "dimensions_of_bonding": 3, "is_polar": true, "nearest_neighbours_Å": {"Zn–Zn": 2.55, "Rh–Zn": 2.62, "La–Rh": 3.06, "La–Zn": 3.18}, "neighbours": {"La1": "19 Zn at 3.18 to 3.51 Å", "La2": "1 Rh at 3.06 Å and 18 Zn at 3.26 to 3.50 Å", "Rh": "13 Zn at 2.62 to 2.86 Å and 1 La at 3.06 Å", "Zn1": "1 Rh at 2.62 Å, 12 Zn (3 at 2.79, 3 at 2.85 and 6 at 2.87 Å) and 1 La at 3.18 Å", "Zn2": "9 Zn at 2.55 to 2.79 Å, 1 Rh at 2.71 Å and 2 La at 3.35 and 3.51 Å [icosahedron]", "Zn3": "8 Zn at 2.58 to 2.85 Å, 1 Rh at 2.79 Å and 3 La (1 at 3.25, 1 at 3.31 and 1 at 3.50 Å) [distorted icosahedron]", "Zn4": "9 Zn at 2.60 to 2.85 Å and 3 La (1 at 3.27, 1 at 3.39 and 1 at 3.42 Å) [distorted icosahedron]", "Zn5": "9 Zn at 2.55 to 2.87 Å, 1 Rh at 2.86 Å and 2 La at 3.26 Å [distorted icosahedron]"}, "lowest_mixture_of_other_formulas": [{"formula": "La2Zn17", "space_group": "R-3m", "share_of_atoms": 0.826, "formation_energy_eV_per_atom": -0.298, "structure_is_from": "the Materials Project"}, {"formula": "LaRh2Zn3", "space_group": "P6/mmm", "share_of_atoms": 0.11, "formation_energy_eV_per_atom": -0.65, "structure_is_from": "our own calculations"}, {"formula": "RhZn3", "space_group": "I4/mmm", "share_of_atoms": 0.064, "formation_energy_eV_per_atom": -0.386, "structure_is_from": "Alexandria"}], "energy_above_that_mixture_meV_per_atom": 9}, "notes_on_the_results": {"notes": ["The relaxed crystal is itself among the listed phases, one from Alexandria.", "No lower state came from starting with parallel spins."]}, "run_times": {"relaxation_and_ground_state": ["The learned potential PET-MAD, first guess at the structure, which DFT may not use (19 atoms): 14 s on 4 vCPUs (AMD EPYC).", "r²SCAN single point, 5 runs (19 atoms): from 20 s (5×5×5 k-mesh, light settings) to 80 s (5×5×5 k-mesh, spin-polarised, light settings) on 4 vCPUs, summing to 4.5 min.", "r²SCAN relaxation (19 atoms, 175 k-points, 4 steps): 56 s on 4 vCPUs (Intel Xeon 6975P-C).", "r²SCAN single point with band energies (19 atoms, 175 k-points, bands at 98 k-points): 38 s on 16 vCPUs (AMD EPYC).", "Together these used 33 vCPU-minutes."]}}